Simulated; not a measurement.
{"formula": "NaGeCl3", "space_group": "P2_1/c", "property": "effective masses", "method": {"name": "r²SCAN+rVV10 without spin–orbit coupling or phonons, as the bare bands' conductivity masses, averaged over each edge's carriers at 300 K", "program": "The DFT code and BoltzTraP2 26.3.1", "known_error": "In our tests against HSE06 with spin–orbit coupling, r²SCAN's mean masses were 8% off for the electrons of 12 semiconductors and 13% off for the holes of nine, which were mostly too light."}, "notes": ["The layers lie in the bc plane.", "A carrier's mass is the harmonic mean over directions.", "The distance to the next band is the least at one k-point, among the states within 0.1 eV of the edge.", "Values are capped at 50 mₑ. A heavier mass is only rough, and the interpolation's noise can make it far too light.", "Coordinates of k are in the reciprocal axes of the conventional cell.", "The remaining notes are on the crystal's structure and ground state.", "The gap of a halide in r²SCAN+rVV10 is typically 25 to 35% too narrow, by our tests."], "structure": {"cell": {"a": 8.008, "b": 5.548, "c": 12.704, "beta": 105.01}, "sites": [["Na", "4e", 0.0994, 0.0629, 0.162], ["Ge", "4e", 0.3826, -0.0281, 0.8455], ["Cl", "4e", 0.1256, 0.5604, 0.1983], ["Cl", "4e", 0.2225, -0.0343, 0.9799], ["Cl", "4e", 0.3887, 0.1062, 0.334]], "relaxed_in": "r²SCAN+rVV10", "starting_structure": "a calculated one from the Alexandria database"}, "values": {"electron_mass_mₑ": 0.77, "electron_masses_by_direction_mₑ": {"along b": 0.29, "at 9° from a": 3.0, "at 9° from the normal to the ab plane": 16}, "electron_mass_within_layers_mₑ": 0.56, "electron_density_of_states_mass_mₑ": 3.3, "effective_density_of_conduction_states_at_300_K_per_cm3": 1.5e+20, "conduction_bottom_at": "near k = (0.04, 0.49, 0.24)", "distance_to_the_next_conduction_band_eV": 0.0, "hole_mass_mₑ": 1.2, "hole_masses_by_direction_mₑ": {"along b": 0.51, "along a": 1.9, "normal to the ab plane": "over 50"}, "hole_mass_within_layers_mₑ": 1.0, "hole_density_of_states_mass_mₑ": 3.3, "effective_density_of_valence_states_at_300_K_per_cm3": 1.5e+20, "valence_top_at": "near k = (0.5, 0.49, −0.03)", "distance_to_the_next_valence_band_eV": 0.0}, "ground_state": {"method": "r²SCAN+rVV10", "program": "dft", "energy_above_hull_meV_per_atom": 28, "magnetic_order": "none"}, "notes_on_the_results": {"notes": ["Holes, whose edge lies at a point near k = (0.5, 0.49, −0.03): 0.51 mₑ along b, 1.90 along a and 62 normal to the ab plane, with a harmonic mean of 1.20. Within the layers the mass runs from 0.51 mₑ along b to 17.8 along c, with a harmonic mean of 1.00. Their density-of-states mass, with all bands and valleys, is 3.28 mₑ. At the edge's own wavevector, the next band lies 0.01 eV lower. Among the states within 0.1 eV of the edge, that vertical distance falls to zero."]}, "run_times": {"this_property": ["r²SCAN+rVV10 single point with band energies, 6 runs (20 atoms, 18 k-points): from 13 s (bands at 33 k-points) to 54 s (bands at 320 k-points) on 16 vCPUs (Intel Xeon), summing to 3.4 min.", "r²SCAN+rVV10 single point with band energies (20 atoms, 18 k-points, bands at 2 k-points): 19 s on 4 vCPUs (Intel Xeon).", "BoltzTraP2, band interpolation and Boltzmann transport (20 atoms, 10 bands, 665 irreducible k-points): 19 s on 4 vCPUs (AMD EPYC).", "Together these used 57 vCPU-minutes."]}}